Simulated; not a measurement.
{"series": "ZrO2 with 4 X on cation sites, in a cell of 32 formula units, stress-free", "what_changes": "the element X", "about": "These values are gathered from the members' own records, and the series may have further members that aren't given here. A pair of members is compared in the methods that have both. The methods disagree on it if two put it in opposite orders, each by more than any stated margin, and it's otherwise too close to tell if one is within that margin. Signs are counted likewise. A percentage is null where the mean size is within the margin. Agreement between methods doesn't show that they're right.", "quantities": [{"quantity": "the monoclinic (P2₁/c) phase's energy over the polar phase's, in meV per formula unit"}, {"quantity": "the tetragonal (P4₂/nmc) phase's energy over the polar phase's, in meV per formula unit"}, {"quantity": "the polar phase's gap, in eV", "methods_and_checks": ["DFT, from structures that the learned potential PET-MAD proposed. Each semilocal functional has its own relaxations, and any other method is a single point on those of r²SCAN+rVV10. The gap counts a defect's level. The nearest checks against measurements follow. The HSE06 gap, against a film of Hf0.5Zr0.5O2: 6% too high on 1 value (mark 10%). This met our marks."], "agreement": {"margin": 0.03, "all methods": {"on_each_pair's_order": {"agree": 5, "disagree": 0, "too_close_to_tell": 1}}}}, {"quantity": "the barrier to uniform reversal by the tetragonal structure, in meV per formula unit"}, {"quantity": "the barrier to uniform reversal across the cation planes, in meV per formula unit"}, {"quantity": "the barrier on the lowest free path found, in meV per formula unit"}, {"quantity": "the polarisation that reverses by the tetragonal structure, in μC/cm²", "methods_and_checks": ["DFT, from structures that the learned potential PET-MAD proposed. Each semilocal functional has its own relaxations, and any other method is a single point on those of r²SCAN+rVV10. The nearest checks against measurements follow, for r²SCAN+rVV10. The polarisation by the tetragonal route, against spontaneous ones inferred from Y-doped HfO2 films: 12% off on 3 values (mark 20%). This met our marks. That polarisation, against √3 times the remanent one of (111) HfO2 films with Ce, Y or Zr: 2.1 times as large on 5 values (mark 20%); the changes are 46% off; 2 of 2 go the right way. This missed our marks. A remanent value counts only the part of a film that is polar and switches."], "agreement": {"margin": 0.3, "all methods": {"on_each_pair's_order": {"agree": 5, "disagree": 1}}}}, {"quantity": "the polarisation that reverses across the cation planes, in μC/cm²", "methods_and_checks": ["DFT, from structures that the learned potential PET-MAD proposed. Each semilocal functional has its own relaxations, and any other method is a single point on those of r²SCAN+rVV10. The nearest checks against measurements follow, for r²SCAN+rVV10. The polarisation by the tetragonal route, against spontaneous ones inferred from Y-doped HfO2 films: 12% off on 3 values (mark 20%). This met our marks. That polarisation, against √3 times the remanent one of (111) HfO2 films with Ce, Y or Zr: 2.1 times as large on 5 values (mark 20%); the changes are 46% off; 2 of 2 go the right way. This missed our marks. A remanent value counts only the part of a film that is polar and switches."], "agreement": {"margin": 0.3, "all methods": {"on_each_pair's_order": {"agree": 1, "disagree": 4, "too_close_to_tell": 1}}}}]}